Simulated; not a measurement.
{"formula": "CuAl2AsSe2", "space_group": "I-4m2", "property": "dielectric response", "method": {"name": "r²SCAN perturbation theory, at 0 K", "program": "dft"}, "notes": ["In our tests on crystals that have gaps under 1.5 eV and no Pb or Bi, the electronic permittivity was up to 40% off.", "Our six compounds of Cu had electronic permittivities 15 to 38% too high.", "The indices and the reflectance, at normal incidence, hold well below the gap and above the vibrations, and the polarisability is by Clausius and Mossotti's relation. A single permittivity is a mean over directions, and the single index and the reflectance follow from the mean electronic permittivity. The principal indices are listed lowest first, and the birefringence is their spread.", "Tensors have x along a and y in the plane of a and b, and a Born tensor is that of the atom at its site's listed position, with a row for each direction of the field.", "The listed frequencies are harmonic, at Γ and transverse, with each degenerate set given once. Stability away from Γ wasn't calculated.", "The static permittivity is for a cell that keeps its shape, so it leaves out any part from a piezoelectric strain.", "The remaining notes are on the crystal's structure and ground state.", "r²SCAN puts Cu's and Ag's filled d levels too high, so such a compound's gap is typically 0.6 to 1.1 eV too narrow, and can close."], "caution": "Some of these results are doubtful; see the notes after them.", "structure": {"cell": {"a": 3.954, "c": 16.907}, "sites": [["Cu", "2a", 0, 0, 0], ["Al", "4e", 0, 0, 0.3344], ["As", "2c", 0, 0.5, 0.25], ["Se", "4f", 0, 0.5, 0.5819]], "relaxed_in": "r²SCAN", "starting_structure": "a calculated one, made by putting other elements into a structure from the Materials Project or the Crystallography Open Database and relaxing it with the learned potential PET-OMat"}, "values": {"static_permittivity": 9.37, "electronic_permittivity": 7.35, "ionic_permittivity": 2.02, "refractive_index": 2.71, "principal_refractive_indices": [2.695, 2.695, 2.743], "birefringence": 0.048, "reflectance_below_the_gap": 0.213, "electronic_polarisability_Å3_per_formula_unit": 21.4, "static_permittivity_tensor": [[9.48, 0, 0], [0, 9.48, 0], [0, 0, 9.15]], "electronic_permittivity_tensor": [[7.26, 0, 0], [0, 7.26, 0], [0, 0, 7.53]], "born_charges_e": [{"site": "Cu", "mean": 0.85, "tensor": [[0.83, 0, 0], [0, 0.83, 0], [0, 0, 0.89]]}, {"site": "Al", "mean": 2.34, "tensor": [[2.51, 0, 0], [0, 2.33, 0], [0, 0, 2.19]]}, {"site": "As", "mean": -2.04, "tensor": [[-2.08, 0, 0], [0, -2.08, 0], [0, 0, -1.98]]}, {"site": "Se", "mean": -1.75, "tensor": [[-1.26, 0, 0], [0, -2.34, 0], [0, 0, -1.65]]}], "infrared_active_frequencies_cm-1": [66, 97, 138, 184, 202, 313, 349, 379], "permittivity_that_each_adds": [0.02, 0.02, 0.08, 0.19, 0.06, 0.51, 0.74, 0.39], "other_optical_frequencies_cm-1": [163, 406], "highest_polar_longitudinal_frequency_cm-1": 408}, "ground_state": {"method": "r²SCAN", "program": "dft", "energy_above_hull_meV_per_atom": 13, "magnetic_order": "none"}, "notes_on_the_results": {"notes": ["The k-mesh may be coarse for the vibrations. It wasn't refined further, since a small error in their forces would change the static permittivity by under 4%.", "The least direct gap is only 1.15 eV in r²SCAN, whose gaps are usually too narrow, so the electronic permittivity and the figures that follow from it may be too large. In our tests r²SCAN's ε∞ was 7% above measurement in GaAs, but 29% in Cu₂O, whose band edge has d states.", "Of the 2.02 that the ions add to the mean permittivity, 0.74 comes from the vibration at 349 cm⁻¹ (kinetic energy 72% Al and 27% As), 0.51 from that at 313 cm⁻¹ (74% Al and 25% Se) and 0.39 from that at 379 cm⁻¹ (79% Al and 16% As). The lowest vibration that adds 0.1 or more is at 184 cm⁻¹ (57% Se and 41% Cu), and adds 0.19. The polar vibrations' mean frequency, weighted by what each adds and taken over inverse squares, is 279 cm⁻¹. That leaves out those under 138 cm⁻¹, which together add only 0.04.", "The lowest optical vibration's kinetic energy is 40% Cu, 35% Se, 14% As and 11% Al, and the highest one's 92% Al."], "on_the_method": {"known_error": "In our tests against measurements, in r²SCAN, electronic permittivities over 5, in transition metals' compounds, were typically 16% too high (12 crystals), and static ones under 20 in those compounds were 13% off (10, mostly measured at room temperature)."}}, "run_times": {"this_property": ["r²SCAN DFPT Γ-point phonons, permittivity and Born charges with their ground state (6 atoms, 243 k-points, further k-points of its own for the field's response): 26 s on 16 vCPUs (AMD EPYC)."]}}